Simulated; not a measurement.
{"material": "amorphous SiO₂/largely crystalline HfO₂ with an oxide layer of 50% Ce and 50% Po", "family": "dipole layers between amorphous silica and largely crystalline hafnia", "design": {"dopant": "Ce", "codopant": "Po", "share": 50}, "added_cations_1e14_per_cm2": {"Ce": 3.63, "Po": 3.63}, "method": "Learned potentials made this structure. NEP89 quenched the two films, and PET-MAD relaxed them, and then, with every mass set to 25 u, melted the middle of the stack at 5000 K, held it at 3200 K for 4.5 ps, cooled it to 1400 K in 9 ps and then to 100 K, and relaxed it. r²SCAN at 500 eV (PAW, Γ point, dipole correction) then relaxed it for up to 12 steps, towards 0.12 eV/Å. Atoms tagged 0 stayed where the potentials put them, and those tagged 2 moved as one body. The undoped stacks' and crystalline oxides' values were calculated beforehand in the DFT code, with the same PAW files. A threshold shift is the vacuum step of a blank, which is the same stack with a layer of HfO₂, less this stack's.", "check_against_measurements": "This method missed its check: for six elements, differences between mean shifts were 0.32 V off, where 0.25 was allowed and predicting no change gives 0.44. That supports a large change's direction, and not its size. The other quantities are unchecked. No measured shift was compared for Ce. No measured shift was compared for Po.", "limits": "There is no silicon channel, gate metal or fixed charge, and the layer was put at the interface by hand. The potentials have no explicit long-range electrostatics. PET-MAD's energies favour large dipoles more than r²SCAN's do, so it probably exaggerates differences between layers. The slab's free faces can set its gap. The melt's height is fixed by an assumed volume for each oxide, which the added thickness mostly repeats.", "note": "This is one small glass. Its step scatters from glass to glass by 0.6 to 1.2 V, depending on the layer, so only the mean of many is a prediction. A state's shares are as the DFT code divides it among the atoms, and another division would give other shares.", "zero_of_the_shifts": "The blank only adds HfO₂ to HfO₂, which should shift nothing, yet its vacuum step lies 0.26 ± 0.05 V from that of the stack with no layer, for an unknown cause. So the zero of these shifts is unsure by about that much, and those from the blank were mostly more negative than the measured ones.", "threshold_shift_of_all_cells_V": {"mean": -0.741, "standard_error": 0.06, "cells": 122, "mean_from_the_stack_with_no_layer": -0.474}, "left_out_of_the_mean_because": "the gap was under 0.2 eV", "r2SCAN": {"vacuum_step_hafnia_less_silica_eV": -0.86, "slab_gap_eV": 0.072, "highest_filled_state_shares": {"O": 0.9, "Si": 0.05, "Hf": 0.0, "Po": 0.0, "Ce": 0.05}, "lowest_empty_state_shares": {"O": 0.07, "Si": 0.0, "Hf": 0.0, "Po": 0.0, "Ce": 0.92}, "threshold_shift_V": -0.091, "largest_force_left_eV_per_angstrom": 0.07, "dopants": {"Ce": {"effective_coordination_number": 4.41, "oxygen_bond_angstrom": 2.191, "share_of_its_oxygens_on_Si": 0.63, "share_of_its_oxygens_on_Hf": 0.21}, "Po": {"effective_coordination_number": 3.74, "oxygen_bond_angstrom": 2.104, "share_of_its_oxygens_on_Si": 0.5, "share_of_its_oxygens_on_Hf": 0.25}}, "Si_O_Si_bridges": 37, "oxygens_on_one_Si": 23, "O_O_bonds": 0}, "structure_from_the_learned_potentials": {"cell_angstrom": [10.5, 10.5, 29.0], "elements": "O O O O Si O O Si O O O Si O O Si O O Si O O O O O O O O O O Si O Si O Si O O Si O Si O O O O Si O Si O O Si O O Si Si Si O O Si O O O O O Si Si O Si Si O Si Si Si O O O O O O O O O O Hf Hf Hf Hf Hf O Hf O O Hf Hf O O O O O O O O Hf O O O Hf Hf O Hf O O Hf Hf O Hf O O Hf O O O O O O Hf O O Hf Hf Hf O O Hf Hf Hf O Hf O O O O O O O O O O O O O Po O O Ce Po O O Ce Ce Ce O O Po O O O O O Po O", "tags": "010000101011000010001100101101100111011101101010101010001111111000110110212121212221211122121222221122121221111222212111122112112111222211111221111111111111111111111111", "positions_angstrom": [[1.927, 1.31, 7.408], [6.666, 7.298, 15.011], [3.949, 4.829, 5.637], [0.362, 1.265, 5.287], [1.901, 1.433, 5.775], [4.692, 8.739, 5.153], [9.632, 8.793, 16.574], [2.369, 4.428, 5.767], [6.246, 0.694, 16.189], [0.579, 6.617, 7.211], [2.598, 10.323, 12.961], [6.131, 6.821, 10.065], [9.398, 4.539, 6.988], [5.057, 4.369, 7.838], [8.849, 8.543, 5.833], [2.846, 0.21, 5.261], [7.262, 1.464, 13.424], [0.757, 1.27, 8.525], [10.086, 7.746, 5.112], [2.122, 8.178, 5.632], [3.229, 5.112, 13.795], [8.415, 9.354, 14.375], [7.41, 8.107, 5.2], [7.438, 3.297, 8.213], [5.488, 2.592, 9.825], [5.612, 6.641, 6.447], [4.867, 10.444, 9.433], [0.671, 6.23, 12.39], [5.364, 5.053, 6.407], [9.606, 3.948, 11.472], [4.751, 1.29, 10.421], [6.166, 9.104, 7.271], [8.04, 3.655, 6.736], [1.774, 3.965, 11.313], [0.176, 5.046, 9.346], [8.615, 8.468, 9.028], [9.86, 1.13, 7.72], [7.563, 1.32, 16.865], [5.348, 7.117, 11.482], [0.578, 2.519, 9.526], [2.357, 2.89, 5.214], [5.939, 9.486, 13.559], [9.697, 4.505, 18.825], [6.804, 4.389, 5.926], [0.376, 3.822, 10.448], [1.598, 4.3, 7.223], [0.645, 9.138, 14.464], [5.981, 8.136, 5.963], [7.916, 9.793, 9.436], [1.528, 5.65, 5.012], [5.91, 0.645, 13.325], [9.491, 1.085, 6.133], [6.082, 3.838, 8.978], [8.904, 10.156, 5.681], [3.611, 9.394, 7.459], [0.962, 7.053, 5.694], [7.321, 2.61, 17.854], [0.353, 1.48, 12.623], [10.124, 8.136, 9.704], [0.922, 10.456, 9.462], [7.654, 7.634, 12.572], [7.167, 8.429, 13.9], [1.517, 9.096, 13.129], [8.875, 8.168, 7.407], [4.966, 9.235, 8.35], [0.256, 5.11, 7.726], [2.399, 8.494, 10.306], [9.72, 8.588, 15.019], [3.306, 9.262, 5.859], [0.842, 9.066, 10.271], [5.503, 0.597, 11.721], [8.444, 2.309, 5.913], [2.654, 6.64, 23.926], [2.047, 1.753, 15.226], [2.65, 1.391, 23.929], [4.43, 2.972, 18.341], [6.152, 9.08, 23.984], [2.537, 0.33, 20.236], [4.399, 1.43, 21.974], [4.426, 0.156, 18.404], [9.652, 5.269, 22.454], [4.402, 2.684, 23.558], [0.903, 7.932, 23.556], [7.947, 6.855, 19.886], [7.901, 7.933, 23.556], [9.601, 2.995, 19.656], [1.008, 6.988, 19.86], [9.618, 0.342, 20.285], [7.901, 1.433, 21.973], [0.902, 2.682, 23.557], [0.965, 1.543, 19.75], [2.652, 9.081, 23.988], [0.196, 0.657, 17.963], [0.904, 4.154, 22.168], [0.898, 1.432, 21.972], [2.652, 3.832, 23.986], [9.651, 6.637, 23.926], [7.899, 6.683, 21.971], [4.61, 1.302, 14.076], [6.188, 9.409, 18.775], [6.15, 6.64, 23.926], [9.652, 3.828, 23.979], [2.704, 5.56, 20.328], [2.654, 0.019, 22.459], [0.266, 2.299, 16.509], [6.152, 1.391, 23.929], [6.152, 5.269, 22.455], [9.601, 5.471, 20.353], [9.691, 7.988, 20.031], [9.669, 9.403, 18.453], [4.319, 1.61, 19.874], [7.902, 9.406, 22.168], [6.152, 0.02, 22.458], [9.652, 9.077, 23.979], [6.152, 3.831, 23.983], [7.917, 1.714, 19.849], [4.4, 6.681, 21.969], [6.16, 4.913, 16.446], [7.883, 0.289, 18.187], [6.234, 2.824, 20.125], [6.197, 5.503, 20.242], [4.402, 4.154, 22.169], [4.402, 7.931, 23.556], [8.135, 5.245, 18.505], [2.854, 8.012, 19.843], [7.902, 2.684, 23.557], [6.116, 4.202, 18.55], [4.494, 6.867, 19.872], [4.402, 9.404, 22.169], [3.292, 9.973, 16.14], [2.683, 4.225, 18.668], [2.95, 8.947, 17.882], [9.654, 0.019, 22.456], [0.906, 9.405, 22.17], [2.652, 5.269, 22.456], [7.901, 4.156, 22.167], [6.231, 0.288, 20.305], [7.812, 8.238, 18.374], [8.108, 4.79, 13.907], [1.55, 2.637, 18.047], [2.65, 2.84, 20.207], [9.652, 1.387, 23.929], [0.901, 6.68, 21.972], [1.006, 8.517, 18.413], [2.828, 4.478, 16.585], [3.246, 1.45, 10.899], [2.768, 7.386, 16.637], [7.687, 7.175, 9.72], [7.974, 5.747, 15.719], [4.418, 5.48, 18.371], [9.522, 7.032, 14.526], [4.152, 8.928, 11.482], [2.269, 1.901, 13.002], [6.164, 8.068, 20.282], [5.082, 7.839, 9.215], [9.138, 6.21, 12.257], [3.98, 5.931, 15.937], [9.107, 2.564, 13.489], [8.861, 1.533, 15.925], [10.493, 3.262, 14.698], [2.623, 5.802, 12.064], [9.79, 3.872, 17.259], [6.162, 5.178, 9.925], [0.748, 5.307, 18.655], [2.694, 7.927, 13.022], [4.814, 8.08, 18.118], [4.036, 1.299, 16.144], [0.48, 9.115, 11.879]]}, "structure_after_r2SCAN": {"cell_angstrom": [10.5, 10.5, 29.0], "elements": "O O O O Si O O Si O O O Si O O Si O O Si O O O O O O O O O O Si O Si O Si O O Si O Si O O O O Si O Si O O Si O O Si Si Si O O Si O O O O O Si Si O Si Si O Si Si Si O O O O O O O O O O Hf Hf Hf Hf Hf O Hf O O Hf Hf O O O O O O O O Hf O O O Hf Hf O Hf O O Hf Hf O Hf O O Hf O O O O O O Hf O O Hf Hf Hf O O Hf Hf Hf O Hf O O O O O O O O O O O O O Po O O Ce Po O O Ce Ce Ce O O Po O O O O O Po O", "tags": "010000101011000010001100101101100111011101101010101010001111111000110110212121212221211122121222221122121221111222212111122112112111222211111221111111111111111111111111", "positions_angstrom": [[1.927, 1.31, 7.408], [7.046, 7.353, 14.853], [3.949, 4.829, 5.637], [0.362, 1.265, 5.287], [1.901, 1.433, 5.775], [4.692, 8.739, 5.153], [9.988, 8.623, 16.401], [2.369, 4.428, 5.767], [6.666, 0.821, 15.934], [0.579, 6.617, 7.211], [2.863, 10.346, 12.844], [6.248, 6.85, 10.062], [9.398, 4.539, 6.988], [5.057, 4.369, 7.838], [8.849, 8.543, 5.833], [2.846, 0.21, 5.261], [7.555, 1.517, 13.157], [0.757, 1.27, 8.525], [10.086, 7.746, 5.112], [2.122, 8.178, 5.632], [3.517, 5.087, 13.487], [8.751, 9.417, 14.256], [7.41, 8.107, 5.2], [7.438, 3.297, 8.213], [5.548, 2.645, 9.835], [5.612, 6.641, 6.447], [4.92, 10.482, 9.372], [0.944, 6.276, 12.1], [5.364, 5.053, 6.407], [9.796, 3.977, 11.445], [4.84, 1.313, 10.366], [6.166, 9.104, 7.271], [8.04, 3.655, 6.736], [1.975, 3.993, 11.157], [0.225, 5.082, 9.338], [8.69, 8.463, 9.03], [9.86, 1.13, 7.72], [8.009, 1.373, 16.618], [5.55, 7.169, 11.509], [0.617, 2.54, 9.484], [2.357, 2.89, 5.214], [6.25, 9.56, 13.451], [10.195, 4.566, 18.532], [6.804, 4.389, 5.926], [0.53, 3.85, 10.395], [1.598, 4.3, 7.223], [0.988, 9.243, 14.405], [5.981, 8.136, 5.963], [7.964, 9.759, 9.482], [1.528, 5.65, 5.012], [6.201, 0.707, 13.163], [9.491, 1.085, 6.133], [6.108, 3.875, 8.966], [8.904, 10.156, 5.681], [3.611, 9.394, 7.459], [0.962, 7.053, 5.694], [7.812, 2.664, 17.6], [0.61, 1.449, 12.443], [10.212, 8.148, 9.704], [0.953, 10.468, 9.456], [7.956, 7.76, 12.401], [7.492, 8.513, 13.76], [1.791, 9.126, 13.038], [8.875, 8.168, 7.407], [4.966, 9.235, 8.35], [0.256, 5.11, 7.726], [2.534, 8.55, 10.242], [10.06, 8.612, 14.838], [3.306, 9.262, 5.859], [0.962, 9.069, 10.245], [5.664, 0.598, 11.599], [8.444, 2.309, 5.913], [3.168, 6.7, 23.648], [2.412, 1.681, 15.103], [3.164, 1.451, 23.65], [4.942, 2.992, 18.06], [6.665, 9.14, 23.706], [3.036, 0.387, 19.95], [4.913, 1.49, 21.696], [4.901, 0.209, 18.129], [10.166, 5.329, 22.176], [4.916, 2.743, 23.28], [1.417, 7.992, 23.278], [8.437, 6.912, 19.633], [8.414, 7.993, 23.278], [10.095, 3.053, 19.343], [1.502, 7.027, 19.588], [10.121, 0.405, 20.0], [8.415, 1.493, 21.695], [1.416, 2.742, 23.279], [1.466, 1.58, 19.481], [3.166, 9.141, 23.71], [0.676, 0.683, 17.671], [1.417, 4.214, 21.89], [1.412, 1.492, 21.694], [3.166, 3.892, 23.708], [10.164, 6.697, 23.648], [8.413, 6.742, 21.693], [4.939, 1.404, 13.917], [6.662, 9.443, 18.536], [6.664, 6.699, 23.648], [10.166, 3.888, 23.701], [3.204, 5.616, 20.041], [3.168, 0.079, 22.181], [0.732, 2.339, 16.267], [6.665, 1.45, 23.65], [6.666, 5.329, 22.177], [10.116, 5.531, 20.052], [10.191, 8.045, 19.778], [10.158, 9.431, 18.211], [4.823, 1.658, 19.612], [8.415, 9.466, 21.89], [6.666, 0.079, 22.18], [10.166, 9.137, 23.701], [6.666, 3.891, 23.705], [8.415, 1.765, 19.584], [4.914, 6.74, 21.691], [6.664, 4.912, 16.193], [8.363, 0.327, 17.896], [6.744, 2.896, 19.873], [6.702, 5.568, 19.959], [4.915, 4.214, 21.891], [4.915, 7.991, 23.278], [8.629, 5.32, 18.218], [3.341, 8.063, 19.559], [8.416, 2.743, 23.279], [6.597, 4.249, 18.305], [4.98, 6.912, 19.598], [4.916, 9.464, 21.891], [3.815, 9.961, 15.867], [3.183, 4.267, 18.395], [3.432, 8.936, 17.585], [10.167, 0.079, 22.178], [1.42, 9.465, 21.892], [3.166, 5.328, 22.178], [8.415, 4.215, 21.889], [6.735, 0.36, 20.021], [8.271, 8.286, 18.153], [8.488, 4.838, 13.796], [2.028, 2.68, 17.786], [3.164, 2.9, 19.926], [10.166, 1.447, 23.651], [1.415, 6.74, 21.694], [1.485, 8.551, 18.125], [3.381, 4.414, 16.283], [3.353, 1.486, 10.856], [3.251, 7.331, 16.408], [7.792, 7.137, 9.653], [8.402, 5.816, 15.583], [4.912, 5.511, 18.094], [9.898, 7.101, 14.229], [4.339, 8.993, 11.453], [2.466, 1.954, 12.937], [6.634, 8.129, 20.042], [5.153, 7.864, 9.25], [9.402, 6.27, 12.124], [4.445, 5.908, 15.6], [9.428, 2.588, 13.353], [9.297, 1.59, 15.654], [11.008, 3.268, 14.403], [2.869, 5.808, 11.808], [10.259, 3.976, 16.944], [6.192, 5.214, 9.905], [1.26, 5.344, 18.368], [2.931, 7.922, 12.891], [5.309, 8.117, 17.853], [4.47, 1.314, 15.984], [0.667, 9.113, 11.862]]}, "run_times": ["melt and quench of 2 cells with the learned potential PET-MAD, 64 runs (168 atoms): 2,161 to 6,933 s each on 4 vCPUs (AMD EPYC, Intel Xeon).", "r²SCAN relaxation, 127 runs (168 atoms): 713 to 6,654 s each on 16 vCPUs (AMD EPYC, Intel Xeon).", "HSE06 single point, 4 runs (168 atoms): 959 to 1,657 s each on 16 vCPUs (AMD EPYC, Intel Xeon).", "r²SCAN relaxation, with no result as it passed its time limit: 21,604 s on 16 vCPUs (Intel Xeon)."]}